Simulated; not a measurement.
{"formula": "VCoGa2", "space_group": "P4/mmm", "property": "Bader charges", "method": {"name": "r²SCAN, with Bader's analysis of the density", "program": "our DFT code", "known_error": "In our tests on over 100 crystals, our DFT code's and VASP's mean charges of an element differed by 0.01 e in the median, and by about 0.3 e at most, in perchlorates, where our DFT code's match a calculation with all the electrons."}, "notes": ["A Bader charge is not an oxidation state: in a salt it's usually smaller, and in an alloy it also counts how the atoms share the space.", "Our own script averages the atoms' charges, and gives any maximum of the density on a bond between two like atoms of a non-metal or metalloid to those atoms.", "Electrons between the atoms, as in an electride, count as an atom's unless the density has a maximum there.", "The remaining notes are on the crystal's structure and ground state.", "r²SCAN puts the magnetic metals Cr, Fe and Co too low in energy beside many of their compounds, so one that has been made can seem unstable, most of all where that element is among its competing phases.", "r²SCAN can give a metal moments that are too large, or that the real one lacks, and can choose the wrong order."], "caution": "The crystal's structure or ground state is in some doubt; see the notes after the results.", "values": {"mean_charges_e": {"V": 0.64, "Co": -0.36, "Ga": -0.14}, "mean_basin_volumes_Å3": {"V": 11.9, "Co": 11.9, "Ga": 13.6}}, "structure": {"cell": {"a": 2.784, "c": 6.588}, "sites": [["V", "1a", 0, 0, 0], ["Co", "1b", 0, 0, 0.5], ["Ga", "2h", 0.5, 0.5, 0.2766]], "relaxed_in": "r²SCAN", "starting_structure": "a calculated one from the Alexandria database"}, "ground_state": {"method": "r²SCAN", "program": "our DFT code", "energy_above_hull_meV_per_atom": 113, "magnetic_order": "antiferromagnetic"}, "notes_on_the_results": {"notes": ["The remaining notes are on the crystal's structure and ground state.", "In its magnetic order, a distortion strains the crystal by up to 0.7%, which is averaged out in the structure that is given."]}, "run_times": {"this_property": ["Our DFT code, r²SCAN single point with Bader charges (8 atoms, 2,304 k-points, spin-polarised): 1.7 min on 16 vCPUs (AMD EPYC)."]}}